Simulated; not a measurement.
{"formula": "UIrAl", "space_group": "P-62m", "property": "electric field gradients and quadrupole couplings", "method": {"name": "r²SCAN", "program": "dft", "known_error": "These runs use the DFT code's usual PAW data, as the ground state did."}, "notes": ["The gradients are for atoms at rest. Vzz is the tensor's principal value of largest size. A coupling is the size of eQVzz/h, for the isotope's tabulated quadrupole moment Q (Stone, IAEA, INDC(NDS)-0833, 2021). A site's number counts its element's sites in the structure's order.", "Spin–orbit coupling is left out, which can move the gradients at and beside U and Ir. In our tests it moved some heavy elements' by next to nothing, and Bi's in Bi₂Se₃ by over half.", "The remaining notes are on the crystal's structure and ground state.", "A partly filled 5f shell has several states in r²SCAN, and a calculation can end in one that is up to 0.1 eV per atom above the lowest, with another gap and another ranking of the magnetic orders. In our tests, r²SCAN's volumes for metals with moments on uranium ran from 4% too small to 7% too large.", "DFT can miss strong correlation in the 5f bands of uranium, so the real states at the Fermi level may be quite different.", "r²SCAN can give a metal moments that are too large, or that the real one lacks, and can choose the wrong order."], "caution": "Some of these results are doubtful; see the notes after them.", "structure": {"cell": {"a": 6.958, "c": 4.073}, "sites": [["U", "3f", 0.4256, 0, 0], ["Ir", "1a", 0, 0, 0], ["Ir", "2d", "1/3", "2/3", 0.5], ["Al", "3g", 0.7665, 0, 0.5]], "relaxed_in": "r²SCAN", "starting_structure": "a calculated one from the Materials Project"}, "values": {"sites": {"U": {"Vzz_1e21_V_per_m2": null}, "Ir1": {"Vzz_1e21_V_per_m2": -4.56, "asymmetry": 0.96, "Vzz_axis": "along c", "isotope": "191Ir", "quadrupole_coupling_size_MHz": 90.0, "highest_NQR_line_MHz": 51.5}, "Ir2": {"Vzz_1e21_V_per_m2": 38.4, "asymmetry": 0.05, "Vzz_axis": "along c", "isotope": "191Ir", "quadrupole_coupling_size_MHz": 758, "highest_NQR_line_MHz": 379}, "Al": {"Vzz_1e21_V_per_m2": -1.65, "asymmetry": 0.72, "isotope": "27Al", "quadrupole_coupling_size_MHz": 5.86, "highest_NQR_line_MHz": 1.63}}}, "ground_state": {"method": "r²SCAN", "program": "dft", "energy_above_hull_meV_per_atom": 0, "magnetic_order": "antiferromagnetic", "kind_of_order_is_decided_in_this_method": false}, "notes_on_the_results": {"notes": ["In 10²¹ V/m², Vzz comes out as +29.5 (asymmetry 0.86) at U. That isn't given as a value, since the f shell may be partly filled, and this calculation can't be relied on for which of its orbitals are filled.", "By Löwdin's projections in the DFT code, Ir1's d orbitals hold 8.00 electrons, and dxy + dx²−y² − (dxz + dyz)/2 − dz² is +0.02, with z along the axis of Vzz; Ir2's d orbitals hold 7.86 electrons, and dxy + dx²−y² − (dxz + dyz)/2 − dz² is +0.04, with z along the axis of Vzz. These counts move charge from anions to cations, so they compare only between sites with like neighbours, and to about 0.03 electron. A positive imbalance makes Vzz more positive, but uneven p orbitals, which aren't counted, often outweigh it.", "The gradient at Ir1 and Ir2 is less sure than the known error says.", "At Al, a coarser mesh of k-points may change the gradient by up to a quarter, or by 0.04 × 10²¹ V/m² where it is small.", "The gradients are those of the magnetic state, whose order, uneven filling of the orbitals or slight distortion can give a site a gradient or an asymmetry that the structure's symmetry forbids. Where it makes a site's atoms differ, the largest is given. Vzz runs from +24.3 to +29.5 at U and from −1.65 to −1.49 at Al. An NQR line leaves out the hyperfine field of that order, which would split it.", "Where the asymmetry is near 1, Vzz's sign and axis say little.", "The remaining notes are on the crystal's structure and ground state.", "The ground state's moments on uranium are the spins alone, without the orbital moments that spin–orbit coupling brings. The real moments on uranium, and their order, may be quite different, and in many such metals they vanish.", "In its magnetic order, a distortion shifts atoms by up to 0.02 Å, which is averaged out in the structure that is given."]}, "run_times": {"this_property": ["r²SCAN single point with electric field gradients (18 atoms, 576 k-points, spin-polarised): 6.7 min on 16 vCPUs (Intel Xeon).", "r²SCAN single point with electric field gradients on a coarser k-mesh as a check (18 atoms, 256 k-points, spin-polarised): 3.9 min on 16 vCPUs (Intel Xeon).", "r²SCAN single point (18 atoms, 384 k-points, spin-polarised): 2.5 min on 16 vCPUs (AMD EPYC).", "Together these used 3.5 vCPU-hours."]}}